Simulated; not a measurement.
{"formula": "ZnIn2Te2S2", "space_group": "P1", "property": "electric field gradients and quadrupole couplings", "method": {"name": "r²SCAN+rVV10", "program": "dft", "known_error": "In our tests on 74 crystals, 83 quadrupole couplings of various elements lay typically 10% from the measured ones, and within 25% four times in five, though small ones can be far off."}, "notes": ["The gradients are for atoms at rest. Vzz is the tensor's principal value of largest size. A coupling is the size of eQVzz/h, for the isotope's tabulated quadrupole moment Q (Stone, IAEA, INDC(NDS)-0833, 2021). A site's number counts its element's sites in the structure's order.", "Spin–orbit coupling is left out, which can move the gradients at and beside In and Te. In our tests it moved some heavy elements' by next to nothing, and Bi's in Bi₂Se₃ by over half.", "The remaining notes are on the crystal's structure and ground state.", "The gap in r²SCAN+rVV10 is typically 20 to 30% too narrow, by our tests."], "caution": "Some of these results are doubtful; see the notes after them.", "values": {"sites": {"Zn": {"Vzz_1e21_V_per_m2": -1.6, "asymmetry": 0.96, "isotope": "67Zn", "quadrupole_coupling_size_MHz": 4.71, "highest_NQR_line_MHz": 1.25}, "In1": {"Vzz_1e21_V_per_m2": 1.46, "asymmetry": 0.9, "Vzz_axis": "at 51° to its shortest bond (to S)", "isotope": "115In", "quadrupole_coupling_size_MHz": 27.2, "highest_NQR_line_MHz": 4.23}, "In2": {"Vzz_1e21_V_per_m2": -1.48, "asymmetry": 0.74, "Vzz_axis": "at 31° to its shortest bond (to S)", "isotope": "115In", "quadrupole_coupling_size_MHz": 27.6, "highest_NQR_line_MHz": 4.39}, "Te1": {"Vzz_1e21_V_per_m2": -27.3, "asymmetry": 0.39}, "Te2": {"Vzz_1e21_V_per_m2": -28.2, "asymmetry": 0.34}, "S1": {"Vzz_1e21_V_per_m2": -9.04, "asymmetry": 0.41, "isotope": "33S", "quadrupole_coupling_size_MHz": 15.2, "highest_NQR_line_MHz": 7.79}, "S2": {"Vzz_1e21_V_per_m2": -9.58, "asymmetry": 0.44, "isotope": "33S", "quadrupole_coupling_size_MHz": 16.1, "highest_NQR_line_MHz": 8.3}}}, "structure": {"cell": {"a": 5.654, "b": 5.936, "c": 7.127, "alpha": 67.29, "beta": 66.62, "gamma": 89.88}, "sites": [["Zn", "1a", 0, 0, 0], ["In", "1a", 0.2737, 0.7733, 0.5093], ["In", "1a", 0.4928, 0.5381, 0.0169], ["Te", "1a", 0.063, 0.1518, 0.2833], ["Te", "1a", 0.8631, 0.3711, 0.7302], ["S", "1a", 0.3731, 0.9038, 0.7688], ["S", "1a", 0.6528, 0.6617, 0.2485]], "relaxed_in": "r²SCAN+rVV10", "starting_structure": "a calculated one from the Open Quantum Materials Database"}, "ground_state": {"method": "r²SCAN+rVV10", "program": "dft", "energy_above_hull_meV_per_atom": 46, "magnetic_order": "none"}, "notes_on_the_results": {"notes": ["By Löwdin's projections, In1's p orbital along the axis of Vzz holds 0.53 electrons, and the two across it 0.55 each on average; In2's p orbital along the axis of Vzz holds 0.55 electrons, and the two across it 0.55 each on average. These counts move charge from anions to cations, so they compare only between sites with like neighbours, and to about 0.03 electron. In our tests an imbalance of under 0.2 electron followed the gradient poorly.", "Where the asymmetry is near 1, Vzz's sign and axis say little."]}, "run_times": {"this_property": ["r²SCAN+rVV10 single point with electric field gradients (7 atoms, 245 k-points): 15 s on 16 vCPUs (AMD EPYC).", "r²SCAN+rVV10 single point (7 atoms, 245 k-points): 13 s on 16 vCPUs (AMD EPYC).", "Together these used 7.5 vCPU-minutes."]}}